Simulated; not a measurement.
{"formula": "Pd6Ge2As", "space_group": "P-62m", "property": "plasma frequency and Fermi velocity", "method": {"name": "r²SCAN", "program": "The DFT code and BoltzTraP2 26.3.1", "known_error": "In our tests on 28 metals, its plasma frequencies missed the measured ones by 13% in the median and were mostly too high, most of all in the magnets Fe and FeSn, at 1.7 and 2.6 times the measured."}, "notes": ["BoltzTraP2 interpolated the bands from 336 irreducible k-points. The sums over the Fermi surface are at 300 K, without spin–orbit coupling. The plasma frequency is Drude's, unscreened. All electrons are taken to have one mean free path λ, which isn't calculated. Correlations that make electrons heavier are left out."], "structure": {"cell": {"a": 6.71, "c": 3.506}, "sites": [["Pd", "3f", 0.2713, 0, 0], ["Pd", "3g", 0.6079, 0, 0.5], ["Ge", "2c", "1/3", "2/3", 0], ["As", "1b", 0, 0, 0.5]], "relaxed_in": "r²SCAN", "starting_structure": "a calculated one from the Alexandria database"}, "values": {"plasma_frequency_eV": 4.32, "rms_fermi_velocity_1e5_m_per_s": 7.89, "resistivity_times_mean_free_path_1e-16_ohm_m2": 21.5, "lowest_plasma_frequency_eV": 4.06, "highest_plasma_frequency_eV": 4.45, "resistivity_times_mean_free_path_along_best_axis_1e-16_ohm_m2": 19.7, "resistivity_times_mean_free_path_along_worst_axis_1e-16_ohm_m2": 26.2}, "ground_state": {"method": "r²SCAN", "program": "dft", "energy_above_hull_meV_per_atom": 5, "magnetic_order": "none"}, "notes_on_the_results": {"notes": ["The plasma frequency is 4.45 eV in the ab plane and 4.06 along c, with a root mean square of 4.32. On their own k-mesh, these sums have 0.17 states per eV and atom at the Fermi level.", "The resistivity times λ is 19.7 × 10⁻¹⁶ Ω m² in the ab plane and 26.2 along c, with a harmonic mean of 21.5."]}, "run_times": {"this_property": ["r²SCAN single point with band energies, 2 runs (9 atoms, 396 k-points): 17 s (bands at 56 k-points) and 25 s (bands at 140 k-points) on 4 vCPUs (AMD EPYC).", "r²SCAN single point with band energies, 3 runs (9 atoms, 396 k-points): from 19 s (bands at 336 k-points) to 21 s (bands at 320 k-points) on 16 vCPUs (AMD EPYC), summing to 61 s.", "BoltzTraP2, band interpolation and Boltzmann transport, 3 runs (9 atoms, 5 bands): from 6 s (56 irreducible k-points) to 7 s (140 irreducible k-points) on 4 vCPUs (AMD EPYC), summing to 19 s.", "Together these used 20 vCPU-minutes."]}}